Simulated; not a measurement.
{"formula": "Ca5TeSe4", "space_group": "I4/m", "property": "surface energy and band edges", "of": {"face": "(1 1 0)", "termination": "half a plane of CaTe, with CaSe at 1.35 Å beneath it as cut"}, "method": {"name": "r²SCAN+rVV10 on a slab, with HSE06 for the band edges that are marked so", "program": "dft", "known_error": "In our tests on ten faces, ionisation energies were on average 0.4 eV off in HSE06 and 0.8 in r²SCAN, and up to 1.1 and 1.7 too low (MgO), and seven faces' affinities 0.3 and 0.4 eV off on average, and up to 0.9 and 1.2; the surface energy is untested."}, "notes": ["The cut leaves half of one plane on each side, and a face that ends in a whole plane can have very different values.", "The cut breaks 9.9 Ca–Se (2.97 to 3.01 Å) and 5.0 Ca–Te (3.10 Å) bonds per nm², for the two new faces together.", "The slab is bare and stoichiometric. A learned potential (PET-OMat) chose its cut and starting positions, from which r²SCAN+rVV10 relaxed it, with its middle held. A reconstruction may have been missed.", "The remaining notes are on the crystal's structure and ground state.", "The gap in r²SCAN+rVV10 is typically 20 to 30% too narrow, by our tests.", "With spin–orbit coupling a gap in r²SCAN+rVV10 is usually too narrow, so it needn't be nearer the real one than the gap without."], "structure": {"cell": {"a": 9.48, "c": 6.014}, "sites": [["Ca", "2a", 0, 0, 0], ["Ca", "8h", 0.1897, 0.3952, 0], ["Te", "2b", 0, 0, 0.5], ["Se", "8h", 0.1026, 0.6991, 0]], "relaxed_in": "r²SCAN+rVV10", "starting_structure": "a calculated one from the Alexandria database", "slab": {"atoms": 60, "thickness_A": 20.1, "surface_cell": {"a": 6.01, "b": 13.41, "gamma": 90.0}}}, "values": {"surface_energy_J_per_m2": 0.76, "ionisation_energy_eV": 5.19, "electron_affinity_eV": 2.9, "ionisation_energy_hse06_eV": 5.42, "electron_affinity_hse06_eV": 2.64, "gap_at_face_eV": 2.29, "tensile_surface_stress_averaged_over_directions_N_per_m": 0.8, "outer_atoms_move_out_from_slab_middle_A": {"Ca": -0.2, "Te": 0.27}}, "ground_state": {"method": "r²SCAN+rVV10", "program": "dft", "energy_above_hull_meV_per_atom": 20, "magnetic_order": "none"}, "notes_on_the_results": {"notes": ["The values leave out spin–orbit coupling, which takes the crystal's gap from 2.29 to 2.12 eV, and can move both band edges.", "Another cut of this face gives 0.73 J/m², as the mean of its two sides."]}, "run_times": {"this_property": ["The learned potential PET-OMat, first guess at the structure, which DFT may not use (10 atoms): 11 s on 4 vCPUs (Intel Xeon).", "The learned potential PET-OMat, screening and relaxations of candidate slabs, 3 runs (at most 128 atoms): from 41 s (1 face) to 2.8 min (14 faces) on 16 vCPUs (Intel Xeon), summing to 4.1 min.", "r²SCAN+rVV10 relaxation in a fixed cell, 8 runs (cell with vacuum): from 16 s (40 atoms, 4 k-points, 4 steps) to 61 s (60 atoms, 6 k-points, 4 steps) on 16 vCPUs (Intel Xeon), summing to 4.4 min.", "r²SCAN+rVV10 single point, 10 runs: from 13 s (20 atoms, 32 k-points) to 49 s (60 atoms, 8 k-points, cell with vacuum) on 16 vCPUs (Intel Xeon), summing to 4.6 min.", "r²SCAN+rVV10 single point, 7 runs: from 11 s (10 atoms, 4×4×4 k-mesh) to 51 s (40 atoms, 4 k-points, cell with vacuum) on 4 vCPUs (Intel Xeon), summing to 3.7 min.", "r²SCAN+rVV10 single point with band energies, 4 runs (cell with vacuum): from 56 s (60 atoms, 9 k-points, bands at 8 k-points) to 2.1 min (60 atoms, 8 k-points, bands at 15 k-points) on 16 vCPUs (Intel Xeon), summing to 6.4 min.", "r²SCAN+rVV10 single point with band energies (10 atoms, 45 k-points, bands at 1 k-point): 8 s on 4 vCPUs (Intel Xeon).", "HSE06 single point with band energies (10 atoms, 45 k-points, bands at 3 k-points): 29 s on 16 vCPUs (AMD EPYC).", "HSE06 single point, 4 runs (cell with vacuum): from 40 s (40 atoms, 2 k-points) to 2.1 min (40 atoms, 4 k-points) on 16 vCPUs (Intel Xeon), summing to 4.4 min.", "Together these used 6.8 vCPU-hours.", "These runs were for 4 cuts of its faces together."]}}